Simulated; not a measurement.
{"formula": "Cu3VTeS3", "space_group": "R3m", "property": "Seebeck coefficient against doping and temperature", "of": {"carriers": "holes"}, "method": {"name": "Boltzmann equation at a constant relaxation time, on r²SCAN's bands with spin–orbit coupling", "program": "The DFT code and BoltzTraP2 26.3.1", "known_error": "In our tests on 18 doped crystals with gaps under 1 eV in r²SCAN, it missed 76 measured coefficients by 24 μV/K in the median, and nine in ten by under 100."}, "notes": ["BoltzTraP2 interpolated the bands from 115 k-points that symmetry leaves distinct, and misses further points near the edges by about 1 meV.", "Each mass is that of one parabolic band with as many holes and the same conductivity or Seebeck coefficient. Those are of the holes alone, and count the undoped crystal's own among them.", "The values without an axis are for grains of all orientations side by side.", "While one sign of carrier conducts, the coefficient depends on how the relaxation time changes with energy, and not on its length. The second set of values has scattering in proportion to the density of states, which in doped crystals missed measurements by more, nearly always falling short, and sometimes had the wrong sign.", "Doping only moves the Fermi level in the static crystal's bands, which is crude at 10²¹ per cm³. Phonon drag and polarons are left out, and whether the crystal can be so doped or so heated isn't calculated.", "The remaining notes are on the crystal's structure and ground state.", "r²SCAN puts Cu's and Ag's filled d levels too high, so such a compound's gap is typically 0.6 to 1.1 eV too narrow, and can close."], "caution": "Some of these results are doubtful; see the notes after them.", "values": {"net_doping_per_cm3": [1e+18, 1e+19, 1e+20, 1e+21], "seebeck_coefficient_microvolt_per_K": {"300 K": [436, 245, 108, 58], "600 K": [572, 378, 210, 103], "900 K": [457, 459, 283, 136]}, "seebeck_coefficient_with_scattering_by_density_of_states_microvolt_per_K": {"300 K": [368, 179, 36, 10], "600 K": [469, 274, 102, 29], "900 K": [462, 343, 162, 48]}, "seebeck_coefficient_by_axis_microvolt_per_K": {"a": {"300 K": [434, 244, 109, 62], "600 K": [575, 382, 214, 108], "900 K": [465, 465, 290, 141]}, "c": {"300 K": [438, 247, 106, 52], "600 K": [566, 372, 201, 93], "900 K": [442, 447, 271, 126]}}, "conductivity_over_relaxation_time_1e18_per_ohm_m_s": {"300 K": [0.041, 0.4, 3.4, 26], "600 K": [0.034, 0.33, 3.1, 25], "900 K": [0.073, 0.3, 2.8, 23]}, "conductivity_over_relaxation_time_by_axis_1e18_per_ohm_m_s": {"a": {"300 K": [0.039, 0.38, 3.2, 27], "600 K": [0.033, 0.32, 3.0, 26], "900 K": [0.072, 0.29, 2.8, 24]}, "c": {"300 K": [0.043, 0.43, 3.7, 25], "600 K": [0.036, 0.35, 3.2, 24], "900 K": [0.074, 0.3, 2.8, 22]}}, "undoped_seebeck_coefficient_microvolt_per_K": {"600 K": 488, "900 K": 393}, "undoped_seebeck_coefficient_with_scattering_by_density_of_states_microvolt_per_K": {"600 K": 716, "900 K": 479}, "undoped_seebeck_coefficient_by_axis_microvolt_per_K": {"a": {"600 K": 487, "900 K": 401}, "c": {"600 K": 492, "900 K": 376}}, "undoped_conductivity_over_relaxation_time_1e18_per_ohm_m_s": {"600 K": 0.0018, "900 K": 0.059}, "undoped_conductivity_over_relaxation_time_by_axis_1e18_per_ohm_m_s": {"a": {"600 K": 0.0017, "900 K": 0.058}, "c": {"600 K": 0.0019, "900 K": 0.06}}, "undoped_carriers_of_each_sign_per_cm3": {"600 K": 4.3e+16, "900 K": 1.7e+18}, "fermi_level_below_the_valence_band_top_eV": {"300 K": [-0.07, 0.0, 0.1, 0.3], "600 K": [-0.2, -0.08, 0.06, 0.28], "900 K": [-0.31, -0.19, 0.0, 0.25]}, "conductivity_mass_in_electron_masses": {"300 K": [0.69, 0.71, 0.84, 1.1], "600 K": [0.84, 0.85, 0.91, 1.1], "900 K": [0.98, 0.98, 1.0, 1.2]}, "seebeck_mass_in_electron_masses": {"300 K": [0.64, 0.65, 0.85, 2.0], "600 K": [0.93, 0.95, 1.1, 1.9], "900 K": [1.3, 1.3, 1.4, 1.8]}, "highest_power_factor_over_relaxation_time_1e10_W_per_m_K2_s": {"300 K": 9.0, "600 K": 27, "900 K": 44}, "doping_at_that_power_factor_per_cm3": {"300 K": 1e+21, "600 K": 1e+21, "900 K": 1e+21}, "seebeck_coefficient_at_that_power_factor_microvolt_per_K": {"300 K": 58, "600 K": 103, "900 K": 136}, "with_a_coefficient_of_at_least_100_microvolt_per_K": {"highest_power_factor_over_relaxation_time_1e10_W_per_m_K2_s": {"300 K": 4.2}, "doping_at_that_power_factor_per_cm3": {"300 K": 1e+20}, "seebeck_coefficient_at_that_power_factor_microvolt_per_K": {"300 K": 100}}, "gap_of_these_bands_eV": 0.88}, "structure": {"cell": {"a": 7.944, "c": 9.149}, "sites": [["Cu", "9b", 0.1622, 0.8378, 0], ["V", "3a", 0, 0, 0.1691], ["Te", "3a", 0, 0, 0.448], ["S", "9b", 0.1829, 0.8171, 0.7537]], "relaxed_in": "r²SCAN", "starting_structure": "a calculated one, made by putting other elements into a structure from the Materials Project or the Crystallography Open Database and relaxing it with the learned potential PET-OMat"}, "ground_state": {"method": "r²SCAN", "program": "dft", "energy_above_hull_meV_per_atom": 0, "magnetic_order": "none"}, "notes_on_the_results": {"notes": ["The undoped crystal's own electrons and holes change the coefficient by 10 μV/K or more up to 10¹⁸ per cm³ at 900 K, and the second set's often at heavier doping and lower temperature too. Those values hang on the gap, and on giving electrons and holes the same relaxation time. r²SCAN usually makes a gap too narrow. HSE06 gives these bands a gap of 1.56 eV.", "The bands have a gap of 0.88 eV, against a gap of 0.94 eV without spin–orbit coupling.", "Within 0.3 eV of their top, the valence bands have maxima at the zone-boundary point k = (0, 1, 0.5) (one valley), at the zone-boundary point k = (0, 1, 0.5) (one valley, 0.13 eV lower) and at the zone-boundary point k = (0, 1, 0.5) (one valley, 0.29 eV lower). Here k is in the reciprocal axes of the conventional cell. Valleys with a barrier of under 15 meV between them count as one.", "The undoped values hang on the gap, and the coefficient above all on the assumption that electrons and holes have the same relaxation time. At 600 K they hold only for a perfect crystal, since a real one's defects can outnumber so few carriers. At 300 K the gap is too wide for the sums to give them.", "The highest power factor is sought among the dopings of 10¹⁷ to 10²¹ per cm³ that give the coefficient the carriers' own sign, and leave the Fermi level within 0.5 eV of the gap. At 300, 600 and 900 K it is still rising at one of those limits. At 300 K its coefficient is under 100 μV/K in size, so the carriers' own conduction of heat would leave a poor thermoelectric."]}, "run_times": {"this_property": ["r²SCAN+SOC single point with band energies, 2 runs (8 atoms, 112 k-points): 15 s (bands at 35 k-points) and 25 s (bands at 117 k-points) on 16 vCPUs (AMD EPYC).", "r²SCAN+SOC single point with band energies (8 atoms, 112 k-points, bands at 3 k-points): 29 s on 4 vCPUs (Intel Xeon).", "BoltzTraP2, band interpolation and Boltzmann transport (8 atoms, 16 bands, 115 irreducible k-points): 6 s on 4 vCPUs (AMD EPYC).", "BoltzTraP2, band interpolation and search for valleys (8 atoms, 16 bands, 115 irreducible k-points): 3 s on 4 vCPUs (AMD EPYC).", "Together these used 13 vCPU-minutes."]}}